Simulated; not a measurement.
{"formula": "Al4TiO8", "space_group": "C2/m", "property": "vacancy", "of": {"defect": "O vacancy", "site": ["O", "4i", 0.3564, 0, 0.5435], "charge": 0}, "method": {"name": "r²SCAN supercell, relaxed in a fixed cell", "program": "dft", "known_error": "In 25 pure metals the vacancy's energy was 0.3 eV from the measured one on average and up to 1.1 eV off, and O's in twelve oxides 0.8 eV and up to 1.9; no alloy or metallic compound was checked, and of magnetic compounds only two oxides, whose O vacancies were 0.3 and 0.9 eV too high."}, "notes": ["It is in a supercell of 104 atoms that repeats every 11.0 Å.", "In the compound the chemical potential of O is at most its element's, and wherever it is lower, the vacancy costs less by as much.", "Only the neutral defect was calculated, though in a crystal with a gap a charged one may cost less.", "An element's sites are numbered in the order in which the structure lists them.", "The remaining notes are on the crystal's structure and ground state.", "The gap in r²SCAN is typically 20 to 30% too narrow, by our tests."], "caution": "Some of these results are doubtful; see the notes after them.", "values": {"formation_energy_with_its_atom_put_in_its_element_eV": 5.86, "the_same_with_no_atom_moved_eV": 7.33, "element_as": "O₂ molecules", "change_of_net_moment_muB": 2.0}, "structure": {"cell": {"a": 11.724, "b": 2.935, "c": 9.248, "beta": 123.82}, "sites": [["Al", "4i", 0.238, 0, 0.6323], ["Al", "4i", 0.4631, 0, 0.2892], ["Ti", "2a", 0, 0, 0], ["O", "4i", 0.1047, 0, 0.6846], ["O", "4i", 0.1702, 0, 0.2259], ["O", "4i", 0.3564, 0, 0.5435], ["O", "4i", 0.439, 0, 0.0834]], "relaxed_in": "r²SCAN", "starting_structure": "a calculated one, made by putting other elements into a structure from the Materials Project or the Crystallography Open Database and relaxing it with the learned potential PET-OMat"}, "ground_state": {"method": "r²SCAN", "program": "dft", "energy_above_hull_meV_per_atom": 21, "magnetic_order": "none"}, "notes_on_the_results": {"notes": ["Those differ slightly, which adds to the error of any difference between the runs, and can by itself fail a check.", "Of the sites that DFT relaxed, the cheapest is O3.", "Relaxing moves the nearest atoms: 4 Al by 0.16 to 1.20 Å outwards. The distances that shorten by 0.4 Å or more, to under 3.6 Å, are 1 Al–O from 3.15 to 1.85 Å, 2 Al–Al from 3.19 to 2.74 Å, 1 Al–Ti from 4.52 to 3.36 Å, 2 Al–O from 4.26 to 3.08 Å and 1 O–O from 4.04 to 3.48 Å.", "The crystal's gap in r²SCAN is 2.91 eV, and the vacancy leaves 2.0 electrons in it, about 2.6 eV above the valence band. In so small a cell, the vacancy's energy can lie 0.5 eV from a lone one's.", "A learned potential (PET-OMat) gave DFT its first guesses, and found no other low minimum by pushing the atoms around this vacancy. Also relaxed: O2, 0.11 eV higher (its largest move is Ti's 0.30 Å and its highest filled level lies about 2.8 eV above the valence band); O3 from the undistorted crystal, 1.26 eV higher (its largest move is Al's 0.23 Å and its highest filled level lies about 2.0 eV above the valence band). Further sites were relaxed only with that potential, which puts O4 and O1 higher, though it can misrank them."]}, "run_times": {"this_property": ["The learned potential PET-OMat, relaxations of a supercell with a vacancy (103 atoms, 4 defect positions): 93 s on 16 vCPUs (AMD EPYC).", "r²SCAN relaxation in a fixed cell, 7 runs (9 k-points): from 32 s (104 atoms, 6 steps) to 96 s (103 atoms, spin-polarised, 12 steps) on 16 vCPUs (AMD EPYC), summing to 5.9 min.", "r²SCAN single point, 14 runs (103 atoms, spin-polarised): from 31 s to 61 s (both of those: 9 k-points) on 16 vCPUs (AMD EPYC), summing to 10 min.", "r²SCAN single point, 2 runs (13 atoms): 13 s (72 k-points) and 19 s (128 k-points) on 4 vCPUs (AMD EPYC).", "r²SCAN single point, 2 runs (103 atoms, 9 k-points, spin-polarised): 2.5 to 3.0 min each on 16 vCPUs (AMD EPYC).", "Together these used 6.2 vCPU-hours.", "Its runs, timed or not, include those on the perfect crystal, but not any shared ones behind its element's energy."]}}